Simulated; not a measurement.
{"formula": "Sr2LaCu2GaO7", "space_group": "Ima2", "property": "effective masses", "method": {"name": "r²SCAN without spin–orbit coupling or phonons, as the bare bands' conductivity masses, averaged over each edge's carriers at 300 K", "program": "The DFT code and BoltzTraP2 26.3.1", "known_error": "We have no test on magnets, whose masses depend strongly on the functional."}, "notes": ["A carrier's mass is the harmonic mean over directions.", "The distance to the next band is the least at one k-point, among the states within 0.1 eV of the edge.", "The moments are held in their order, which a real crystal may have lost at 300 K. Another order, even of nearly the same energy, can halve or double a heavy mass.", "Values are capped at 50 mₑ. A heavier mass is only rough, and the interpolation's noise can make it far too light.", "Coordinates of k are in the reciprocal axes of the conventional cell.", "The remaining notes are on the crystal's structure and ground state.", "r²SCAN can choose the wrong magnetic order, or give one to a crystal that really has none."], "caution": "Some of these results are doubtful; see the notes after them.", "structure": {"cell": {"a": 23.091, "b": 5.568, "c": 5.45}, "sites": [["Sr", "8c", 0.1532, 0.0179, 0], ["La", "4a", 0, 0, 0.0038], ["Cu", "8c", 0.078, 0.5012, 0.0041], ["Ga", "4b", 0.25, 0.5707, 0.9656], ["O", "4b", 0.25, 0.6263, 0.6219], ["O", "8c", 0.0679, 0.2481, 0.2528], ["O", "8c", 0.071, 0.7502, 0.7547], ["O", "8c", 0.1777, 0.0481, 0.5291]], "relaxed_in": "r²SCAN", "starting_structure": "a calculated one from the Materials Project"}, "values": {"electron_mass_mₑ": 0.97, "electron_masses_by_direction_mₑ": {"along c": 0.65, "along b": 0.66, "along a": 26}, "electron_density_of_states_mass_mₑ": 1.9, "effective_density_of_conduction_states_at_300_K_per_cm3": 6.4e+19, "conduction_bottom_at": "zone-boundary point k = (0, 0.5, 0.5)", "distance_to_the_next_conduction_band_of_its_spin_eV": 0.01, "hole_mass_mₑ": 0.63, "hole_masses_by_direction_mₑ": {"along b": 0.35, "along c": 0.53, "along a": "over 50"}, "hole_density_of_states_mass_mₑ": 2.2, "effective_density_of_valence_states_at_300_K_per_cm3": 8.2e+19, "valence_top_at": "zone-boundary point k = (0.5, 0.5, 0)", "distance_to_the_next_valence_band_of_its_spin_eV": 0.0}, "ground_state": {"method": "r²SCAN", "program": "dft", "energy_above_hull_meV_per_atom": 0, "magnetic_order": "antiferromagnetic"}, "notes_on_the_results": {"notes": ["Holes, whose edge lies at the zone-boundary point k = (0.5, 0.5, 0): 0.35 mₑ along b, 0.53 along c and 190 along a, with a harmonic mean of 0.63. Their density-of-states mass, with all bands and valleys, is 2.21 mₑ. Two bands of one spin meet at the edge.", "The gap of these bands, 0.42 eV, is well under HSE06's, 2.66, but HSE06 can overstate the gaps of such compounds, so either may be the nearer.", "The remaining notes are on the crystal's structure and ground state.", "Without a U, the gap in r²SCAN of a compound with moments on an open d shell can be several times too narrow."]}, "run_times": {"this_property": ["r²SCAN single point with band energies, 7 runs (26 atoms, 147 k-points, spin-polarised): from 57 s (bands at 1 k-point) to 3.6 min (bands at 320 k-points) on 16 vCPUs (AMD EPYC), summing to 19 min.", "BoltzTraP2, band interpolation and Boltzmann transport (26 atoms, 8 bands, 828 irreducible k-points): 24 s on 4 vCPUs (AMD EPYC).", "Together these used 5.0 vCPU-hours."]}}